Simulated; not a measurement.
{"material": "amorphous SiO₂/largely crystalline HfO₂ with an oxide layer of 50% Al and 50% Ta", "family": "dipole layers between amorphous silica and largely crystalline hafnia", "design": {"dopant": "Ta", "codopant": "Al", "share": 50}, "added_cations_1e14_per_cm2": {"Al": 3.63, "Ta": 3.63}, "method": "Learned potentials made this structure. NEP89 quenched the two films, and PET-MAD relaxed them, and then, with every mass set to 25 u, melted the middle of the stack at 5000 K, held it at 3200 K for 4.5 ps, cooled it to 1400 K in 9 ps and then to 100 K, and relaxed it. r²SCAN at 500 eV (PAW, Γ point, dipole correction) then relaxed it for up to 12 steps, towards 0.12 eV/Å. Atoms tagged 0 stayed where the potentials put them, and those tagged 2 moved as one body. The undoped stacks' and crystalline oxides' values were calculated beforehand in the DFT code, with the same PAW files. A threshold shift is the vacuum step of a blank, which is the same stack with a layer of HfO₂, less this stack's.", "check_against_measurements": "This method missed its check: for six elements, differences between mean shifts were 0.32 V off, where 0.25 was allowed and predicting no change gives 0.44. That supports a large change's direction, and not its size. The other quantities are unchecked. Measured with Al alone, in other stacks: +40 mV for each 10¹⁴/cm² (Suarez-Segovia et al., IEEE Electron Device Letters), and +0.12 V for 0.56 nm of its oxide (Zheng et al., IEEE Transactions on Electron Devices, 2022).", "limits": "There is no silicon channel, gate metal or fixed charge, and the layer was put at the interface by hand. The potentials have no explicit long-range electrostatics. PET-MAD's energies favour large dipoles more than r²SCAN's do, so it probably exaggerates differences between layers. The slab's free faces can set its gap. The melt's height is fixed by an assumed volume for each oxide, which the added thickness mostly repeats.", "note": "This is one small glass. Its step scatters from glass to glass by 0.6 to 1.2 V, depending on the layer, so only the mean of many is a prediction. A state's shares are as the DFT code divides it among the atoms, and another division would give other shares.", "zero_of_the_shifts": "The blank only adds HfO₂ to HfO₂, which should shift nothing, yet its vacuum step lies 0.26 ± 0.05 V from that of the stack with no layer, for an unknown cause. So the zero of these shifts is unsure by about that much, and those from the blank were mostly more negative than the measured ones.", "threshold_shift_of_all_cells_V": {"mean": 0.101, "standard_error": 0.066, "cells": 125, "mean_from_the_stack_with_no_layer": 0.368}, "r2SCAN": {"vacuum_step_hafnia_less_silica_eV": -1.861, "slab_gap_eV": 4.338, "highest_filled_state_shares": {"O": 0.95, "Si": 0.02, "Hf": 0.01, "Al": 0.01, "Ta": 0.01}, "lowest_empty_state_shares": {"O": 0.38, "Si": 0.0, "Hf": 0.21, "Al": 0.0, "Ta": 0.41}, "threshold_shift_V": 0.007, "largest_force_left_eV_per_angstrom": 0.072, "dopants": {"Al": {"effective_coordination_number": 3.94, "oxygen_bond_angstrom": 1.761, "share_of_its_oxygens_on_Si": 0.33, "share_of_its_oxygens_on_Hf": 0.25}, "Ta": {"effective_coordination_number": 4.71, "oxygen_bond_angstrom": 1.911, "share_of_its_oxygens_on_Si": 0.37, "share_of_its_oxygens_on_Hf": 0.47}}, "Si_O_Si_bridges": 42, "oxygens_on_one_Si": 12, "O_O_bonds": 0}, "structure_from_the_learned_potentials": {"cell_angstrom": [10.5, 10.5, 29.0], "elements": "O O O O O O O O O O Si O O Si O Si O Si Si Si O O Si O Si Si O O O O O O O O O Si Si Si Si O O O O Si Si Si Si O O O O O O Si O Si Si Si O Si Si O O O Si O O O O O O O Hf O O Hf O O O Hf Hf O Hf O Hf Hf Hf Hf O Hf O O Hf O O O Hf Hf Hf O O O O O O O O O O O O Hf Hf O Hf Hf O O O Hf O O Hf O O O O O Hf O O O O O O Hf O O Hf O O O O Hf O O O O O Al Ta O O O Ta O O Al O Al Ta O Al O O O O Ta", "tags": "000000101001100110010111001110000001011111110011010100101011101010111111111211222211112211212122112222211112221211221211111121212122122122112222111111111111111111111111", "positions_angstrom": [[5.554, 1.892, 6.156], [6.562, 4.452, 5.647], [10.26, 9.547, 7.593], [0.335, 1.472, 8.712], [4.855, 10.169, 7.52], [3.696, 0.195, 5.179], [10.45, 4.445, 12.702], [0.95, 10.071, 5.266], [1.026, 8.913, 12.35], [6.982, 8.707, 7.621], [5.445, 3.518, 6.45], [0.954, 8.613, 15.025], [5.145, 2.652, 13.766], [2.313, 3.588, 6.083], [0.058, 5.784, 7.859], [3.472, 7.173, 9.421], [2.871, 8.296, 10.453], [0.138, 5.9, 6.244], [1.889, 1.726, 8.316], [7.697, 9.81, 13.528], [4.656, 7.613, 8.425], [2.271, 6.779, 8.411], [0.125, 8.507, 13.653], [6.617, 5.644, 10.153], [2.177, 0.62, 5.64], [10.296, 10.442, 8.922], [5.52, 5.437, 12.645], [3.554, 1.108, 12.202], [6.834, 3.523, 11.59], [8.821, 9.131, 5.562], [3.919, 3.954, 5.992], [5.776, 3.847, 8.04], [0.394, 7.495, 5.894], [2.238, 0.575, 7.248], [6.264, 9.827, 5.38], [7.358, 10.343, 10.351], [7.304, 8.705, 6.008], [2.635, 2.055, 11.238], [0.949, 6.168, 9.138], [10.259, 6.972, 13.316], [8.001, 3.595, 9.299], [2.405, 5.716, 12.529], [8.12, 5.708, 12.452], [2.713, 5.03, 11.132], [7.601, 5.665, 6.09], [6.919, 4.729, 8.844], [7.641, 2.622, 10.533], [7.57, 10.09, 11.928], [7.612, 5.646, 7.712], [3.84, 5.869, 10.292], [9.173, 5.46, 5.643], [8.78, 10.278, 9.546], [2.057, 3.175, 7.631], [10.387, 9.056, 6.05], [0.861, 9.883, 9.98], [5.102, 0.3, 6.036], [4.073, 1.482, 13.686], [5.566, 8.991, 8.386], [1.398, 4.953, 10.125], [1.289, 8.57, 10.791], [6.765, 5.145, 11.706], [7.103, 7.134, 5.553], [3.982, 5.129, 14.931], [1.957, 2.213, 5.217], [9.482, 5.606, 13.315], [1.336, 4.87, 5.734], [6.118, 9.402, 9.853], [6.445, 4.729, 15.269], [3.279, 3.537, 11.359], [0.399, 7.328, 10.166], [2.747, 1.609, 9.683], [6.784, 1.343, 10.1], [4.91, 8.422, 17.843], [1.262, 6.838, 20.197], [5.247, 7.289, 16.056], [1.308, 7.196, 22.288], [6.547, 7.452, 18.309], [10.123, 3.874, 19.644], [8.307, 5.831, 23.764], [10.058, 4.532, 23.393], [4.81, 1.947, 22.291], [4.81, 5.828, 23.76], [10.088, 5.845, 19.587], [9.121, 4.962, 17.676], [4.822, 3.091, 18.468], [6.749, 0.267, 19.73], [6.556, 9.78, 23.39], [6.56, 4.535, 23.391], [5.903, 9.802, 16.63], [3.049, 0.472, 19.65], [6.556, 8.308, 21.998], [4.74, 6.832, 20.164], [1.307, 1.946, 22.292], [0.888, 3.36, 16.566], [1.306, 8.636, 23.813], [8.306, 0.578, 23.768], [1.61, 8.78, 16.929], [10.111, 0.311, 19.672], [10.056, 9.782, 23.391], [3.059, 3.057, 22.007], [10.058, 3.058, 22.005], [8.305, 8.637, 23.81], [4.811, 3.388, 23.817], [5.007, 2.564, 16.604], [2.921, 1.777, 18.158], [4.824, 5.199, 17.926], [1.268, 5.217, 18.199], [4.804, 0.578, 23.763], [10.058, 8.307, 22.001], [3.058, 8.309, 22.001], [7.985, 2.715, 16.445], [8.307, 7.196, 22.286], [2.982, 6.026, 19.468], [10.094, 1.704, 18.257], [4.807, 7.196, 22.286], [3.059, 4.532, 23.393], [4.805, 1.776, 20.128], [1.308, 5.827, 23.761], [3.012, 7.538, 18.11], [6.498, 5.981, 19.551], [8.34, 6.647, 20.129], [6.522, 8.713, 13.9], [6.376, 1.183, 16.067], [6.761, 1.45, 18.157], [8.308, 3.389, 23.818], [4.809, 9.822, 19.343], [10.055, 5.779, 21.805], [1.347, 1.693, 20.226], [8.308, 1.945, 22.293], [8.291, 1.741, 20.19], [1.307, 3.385, 23.821], [3.05, 0.53, 21.806], [3.091, 3.991, 19.375], [3.058, 5.781, 21.807], [10.053, 0.529, 21.808], [1.32, 3.114, 18.669], [4.807, 8.636, 23.814], [6.555, 0.53, 21.807], [8.435, 2.999, 18.432], [8.432, 9.753, 19.496], [1.305, 0.577, 23.765], [6.559, 5.78, 21.803], [6.56, 3.058, 22.004], [3.056, 9.783, 23.391], [9.01, 2.088, 11.224], [9.219, 9.292, 13.751], [4.747, 0.236, 14.456], [6.725, 3.987, 19.108], [9.286, 5.269, 14.984], [8.025, 3.96, 15.228], [4.862, 8.792, 14.863], [1.098, 0.213, 16.568], [1.516, 5.952, 15.314], [0.088, 7.282, 17.329], [1.233, 1.74, 15.621], [2.765, 1.891, 14.61], [7.472, 0.574, 14.496], [2.818, 6.208, 14.112], [8.465, 3.146, 13.75], [5.234, 4.35, 13.95], [0.194, 5.595, 16.549], [1.377, 9.824, 19.028], [5.152, 5.55, 16.222], [0.001, 1.559, 14.287], [3.625, 7.796, 13.956], [1.139, 2.097, 11.859], [3.468, 9.204, 16.337], [9.972, 2.622, 12.731]]}, "structure_after_r2SCAN": {"cell_angstrom": [10.5, 10.5, 29.0], "elements": "O O O O O O O O O O Si O O Si O Si O Si Si Si O O Si O Si Si O O O O O O O O O Si Si Si Si O O O O Si Si Si Si O O O O O O Si O Si Si Si O Si Si O O O Si O O O O O O O Hf O O Hf O O O Hf Hf O Hf O Hf Hf Hf Hf O Hf O O Hf O O O Hf Hf Hf O O O O O O O O O O O O Hf Hf O Hf Hf O O O Hf O O Hf O O O O O Hf O O O O O O Hf O O Hf O O O O Hf O O O O O Al Ta O O O Ta O O Al O Al Ta O Al O O O O Ta", "tags": "000000101001100110010111001110000001011111110011010100101011101010111111111211222211112211212122112222211112221211221211111121212122122122112222111111111111111111111111", "positions_angstrom": [[5.554, 1.892, 6.156], [6.562, 4.452, 5.647], [10.26, 9.547, 7.593], [0.335, 1.472, 8.712], [4.855, 10.169, 7.52], [3.696, 0.195, 5.179], [10.516, 4.276, 12.638], [0.95, 10.071, 5.266], [1.057, 8.808, 12.333], [6.982, 8.707, 7.621], [5.445, 3.518, 6.45], [1.006, 8.381, 14.981], [5.265, 2.444, 13.694], [2.313, 3.588, 6.083], [0.058, 5.784, 7.859], [3.488, 7.138, 9.41], [2.878, 8.269, 10.425], [0.138, 5.9, 6.244], [1.889, 1.726, 8.316], [7.764, 9.615, 13.467], [4.656, 7.613, 8.425], [2.298, 6.724, 8.401], [0.183, 8.314, 13.61], [6.656, 5.626, 10.17], [2.177, 0.62, 5.64], [10.296, 10.442, 8.922], [5.578, 5.338, 12.648], [3.674, 0.98, 12.104], [6.913, 3.472, 11.587], [8.821, 9.131, 5.562], [3.919, 3.954, 5.992], [5.776, 3.847, 8.04], [0.394, 7.495, 5.894], [2.238, 0.575, 7.248], [6.264, 9.827, 5.38], [7.374, 10.297, 10.337], [7.304, 8.705, 6.008], [2.75, 1.964, 11.186], [0.979, 6.111, 9.124], [10.372, 6.773, 13.271], [7.996, 3.57, 9.266], [2.44, 5.55, 12.498], [8.19, 5.614, 12.451], [2.766, 4.933, 11.076], [7.601, 5.665, 6.09], [6.919, 4.729, 8.844], [7.681, 2.582, 10.494], [7.651, 9.984, 11.893], [7.612, 5.646, 7.712], [3.872, 5.831, 10.274], [9.173, 5.46, 5.643], [8.774, 10.271, 9.508], [2.057, 3.175, 7.631], [10.387, 9.056, 6.05], [0.835, 9.853, 9.997], [5.102, 0.3, 6.036], [4.173, 1.292, 13.609], [5.566, 8.991, 8.386], [1.442, 4.874, 10.084], [1.297, 8.522, 10.759], [6.827, 5.092, 11.702], [7.103, 7.134, 5.553], [4.064, 4.882, 14.86], [1.957, 2.213, 5.217], [9.563, 5.429, 13.277], [1.336, 4.87, 5.734], [6.118, 9.375, 9.858], [6.538, 4.498, 15.194], [3.382, 3.452, 11.29], [0.428, 7.265, 10.155], [2.802, 1.541, 9.631], [6.791, 1.302, 10.14], [4.991, 8.109, 17.745], [1.344, 6.495, 20.097], [5.34, 7.031, 15.946], [1.387, 6.804, 22.18], [6.631, 7.145, 18.212], [10.219, 3.536, 19.545], [8.386, 5.438, 23.656], [10.137, 4.138, 23.285], [4.889, 1.554, 22.183], [4.889, 5.435, 23.652], [10.167, 5.512, 19.49], [9.21, 4.67, 17.609], [4.91, 2.785, 18.376], [6.828, -0.058, 19.611], [6.635, 9.387, 23.282], [6.64, 4.142, 23.283], [5.971, 9.535, 16.546], [3.139, 0.151, 19.534], [6.635, 7.915, 21.89], [4.822, 6.483, 20.069], [1.386, 1.553, 22.184], [0.948, 3.081, 16.464], [1.386, 8.244, 23.705], [8.385, 0.185, 23.66], [1.695, 8.512, 16.863], [10.176, -0.002, 19.545], [10.135, 9.389, 23.283], [3.138, 2.664, 21.899], [10.137, 2.665, 21.897], [8.384, 8.244, 23.702], [4.89, 2.995, 23.71], [5.076, 2.304, 16.509], [3.018, 1.464, 18.056], [4.924, 4.906, 17.835], [1.366, 4.888, 18.117], [4.883, 0.185, 23.655], [10.137, 7.914, 21.893], [3.137, 7.916, 21.893], [8.054, 2.469, 16.362], [8.386, 6.803, 22.178], [3.061, 5.698, 19.359], [10.162, 1.385, 18.133], [4.886, 6.803, 22.178], [3.138, 4.138, 23.285], [4.88, 1.443, 20.028], [1.388, 5.434, 23.654], [3.106, 7.22, 18.009], [6.582, 5.666, 19.442], [8.42, 6.311, 20.037], [6.591, 8.513, 13.809], [6.439, 0.926, 15.997], [6.826, 1.173, 18.071], [8.388, 2.996, 23.71], [4.897, 9.505, 19.244], [10.134, 5.386, 21.698], [1.423, 1.348, 20.108], [8.387, 1.552, 22.185], [8.384, 1.397, 20.084], [1.386, 2.992, 23.713], [3.129, 0.137, 21.699], [3.186, 3.668, 19.275], [3.137, 5.388, 21.699], [10.132, 0.136, 21.7], [1.41, 2.79, 18.554], [4.886, 8.243, 23.706], [6.634, 0.137, 21.699], [8.524, 2.701, 18.337], [8.505, 9.444, 19.337], [1.384, 0.184, 23.657], [6.638, 5.387, 21.695], [6.64, 2.666, 21.896], [3.135, 9.39, 23.283], [9.084, 2.032, 11.103], [9.257, 9.051, 13.714], [4.818, 0.023, 14.379], [6.815, 3.674, 19.022], [9.374, 5.047, 14.935], [8.111, 3.727, 15.162], [4.944, 8.571, 14.788], [1.217, -0.039, 16.456], [1.626, 5.736, 15.28], [0.182, 6.986, 17.302], [1.308, 1.475, 15.49], [2.856, 1.702, 14.509], [7.56, 0.367, 14.451], [2.913, 5.994, 14.065], [8.564, 2.95, 13.679], [5.332, 4.143, 13.864], [0.296, 5.324, 16.481], [1.46, 9.511, 18.894], [5.24, 5.298, 16.141], [0.068, 1.313, 14.159], [3.695, 7.584, 13.897], [1.257, 1.988, 11.808], [3.55, 8.939, 16.278], [10.057, 2.453, 12.63]]}, "run_times": ["melt and quench of 2 cells with the learned potential PET-MAD, 64 runs (168 atoms): 2,241 to 5,120 s each on 4 vCPUs (AMD EPYC, Intel Xeon).", "r²SCAN relaxation, 128 runs (168 atoms): 85 to 1,260 s each on 16 vCPUs (AMD EPYC, Intel Xeon).", "HSE06 single point, 3 runs (168 atoms): 426 to 1,190 s each on 16 vCPUs (AMD EPYC, Intel Xeon)."]}